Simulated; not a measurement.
{"solid": "Zr3Al", "about": "A crystal that was calculated as a possible film or rival in conductors' atomic layer deposition. It may be unstable, or no solid at these temperatures. It was relaxed from a database's structure, with no shaking. No other forms were searched, so this needn't be the lowest or the usual one.", "method": "Plane-wave PAW DFT, with no Hubbard U or spin–orbit coupling. rev-vdW-DF2 made the structures, and the other functionals are single points on those. Each energy had a search for lower electronic states, and is extrapolated to no smearing. optB88-vdW is close kin to rev-vdW-DF2, so their agreement shows little, and RPBE has no dispersion, which leaves layered and molecular crystals strained or unbound. Every functional's thermal terms come from rev-vdW-DF2's harmonic phonons (by phonopy), at a fixed volume, with no electronic, magnetic or configurational entropy. Melting, sublimation and other changes of phase are ignored.", "lab_check": "Against 26 measured enthalpies of formation of silicides and aluminides, the mean absolute error was 0.032 eV an atom (5.9% of the mean size) in rev-vdW-DF2, 0.046 (8.6%) in r²SCAN+rVV10, 0.049 (9.1%) in optB88-vdW and 0.026 (4.8%) in RPBE. In rev-vdW-DF2, 226 differences between them of over 0.1 eV an atom (0.29 on average) were 15% off, and 100% had the right sign. So rev-vdW-DF2 met our pass mark (0.07 eV an atom and 15%, with differences under 50% off and 85% right in sign). Other solids weren't checked.", "formation_in_eV_an_atom": {"from": "solid Zr and solid Al", "static_energy": {"rev-vdW-DF2": -0.312, "r²SCAN+rVV10": -0.325, "optB88-vdW": -0.311, "RPBE": -0.293}, "agreement_on_that": "The methods agree on the sign, and range over 0.03 eV an atom, or 10% of their mean.", "enthalpy_at_298_K": {"rev-vdW-DF2": -0.311, "r²SCAN+rVV10": -0.324, "optB88-vdW": -0.31, "RPBE": -0.292}, "free_energy_at_200_°C": {"rev-vdW-DF2": -0.295, "r²SCAN+rVV10": -0.308, "optB88-vdW": -0.294, "RPBE": -0.276}, "free_energy_at_300_°C": {"rev-vdW-DF2": -0.292, "r²SCAN+rVV10": -0.305, "optB88-vdW": -0.291, "RPBE": -0.273}, "free_energy_at_400_°C": {"rev-vdW-DF2": -0.289, "r²SCAN+rVV10": -0.302, "optB88-vdW": -0.287, "RPBE": -0.27}}, "in_rev-vdW-DF2": {"space_group": "Pm-3m (221)", "volume_in_Å³_an_atom": 20.69, "shortest_distances_in_Å": {"Al–Zr": 3.081, "Zr–Zr": 3.081}, "structure": {"cell": {"a_Å": 4.358, "b_Å": 4.358, "c_Å": 4.358, "alpha": 90.0, "beta": 90.0, "gamma": 90.0}, "fractional_positions": "Zr 0.0000 0.5000 0.5000; Zr 0.5000 0.5000 0.0000; Zr 0.5000 0.0000 0.5000; Al 0.0000 0.0000 0.0000"}, "phonons": {"atoms_in_the_supercell": 32, "highest_in_cm⁻¹_with_no_LO–TO_splitting": 256, "zero_point_energy_in_eV_an_atom": 0.03, "entropy_at_298_K_in_J/K_a_mole_of_formula_units": 133.1}}, "run_times": ["rev-vdW-DF2 relaxation of a crystal (4 atoms): 7 s on 16 vCPUs (Intel Xeon).", "rev-vdW-DF2 single point, with a search for lower electronic states (4 atoms): 11 s on 16 vCPUs (AMD EPYC).", "r²SCAN+rVV10 single point, with a search for lower electronic states (4 atoms): 17 s on 16 vCPUs (AMD EPYC).", "optB88-vdW single point, with a search for lower electronic states (4 atoms): 18 s on 16 vCPUs (Intel Xeon).", "RPBE single point, with a search for lower electronic states (4 atoms): 21 s on 16 vCPUs (Intel Xeon).", "rev-vdW-DF2 forces for phonopy's finite displacements, in the DFT code (32 atoms): 64 s on 16 vCPUs (Intel Xeon)."]}